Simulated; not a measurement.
{"formula": "Li2SrGeS4", "space_group": "I-42m", "property": "point defect", "of": {"defect": "Li on Sr's site"}, "method": {"name": "HSE06 supercell at one k-point, with the atoms held where r²SCAN left them after a search in PBEsol, and corrected for its size", "program": "VASP 6.6.1, with our DFT code for the band gap and the permittivities, and pydefect 0.10.1 for the correction", "known_error": "This sort of defect wasn't checked systematically, but donors' levels deeper than 0.1 eV were 0.3 eV from measured ones on average, and anion vacancies' 0.5 eV; it binds localised holes less deeply than our study in r²SCAN, by up to 2 eV in the widest gaps."}, "notes": ["Charges from +3 to −1 were calculated, in a supercell of 48 atoms whose images lie 10.2 Å apart. There, at one mean-value k-point, away from Γ, VASP relaxed 16 defect structures with PBEsol, and then, with r²SCAN, the best at each charge that the defect held. A relaxation stops, often at its first step in the second functional, once it is predicted to gain under 4 meV more in the first or 8 meV in the second, and that gain is counted. One that runs out of steps may have up to 50 meV left. The size correction (after Kumagai and Oba) uses a static permittivity of 8.7 to 9.9 by axis.", "This Li has no valence electron left to give once the defect's charge is −1, so at +1 the further holes are on the host's atoms. Only the nearest neighbours are listed, so longer bonds may be left out.", "The remaining notes are on the crystal's structure and ground state.", "The gap in r²SCAN is typically 20 to 30% too narrow, by our tests."], "caution": "Some of these results are doubtful; see the notes after them.", "structure": {"cell": {"a": 6.56, "c": 7.822}, "sites": [["Li", "4d", 0, 0.5, 0.25], ["Sr", "2a", 0, 0, 0], ["Ge", "2b", 0, 0, 0.5], ["S", "8i", 0.1959, 0.1959, 0.3379]], "relaxed_in": "r²SCAN", "starting_structure": "a measured one from the Crystallography Open Database"}, "values": {"host_band_gap_eV": 3.25, "stable_charges": null, "transition_levels": [{"charges": "+1/-1", "above_valence_band_eV": null, "below_conduction_band_eV": null}]}, "ground_state": {"method": "r²SCAN", "program": "our DFT code", "energy_above_hull_meV_per_atom": 0, "magnetic_order": "none"}, "notes_on_the_results": {"notes": ["VASP then ran HSE06 on three of the defect's structures and on the perfect cell, with the atoms held. Those are the states that were stable in r²SCAN or might become so, and the hybrid hasn't tested any other charge. The valence-band top is the perfect cell's highest level, moved by r²SCAN's step from its k-point to the true top, and the gap of 3.2 eV is HSE06's by our DFT code.", "As the Fermi level rises through the gap, the defect's charge seems to go from +1 to −1. (+1/−1) isn't settled: at a charge of 0, the study in r²SCAN, with self-interaction taken out, traps its hole, and the hybrid binds it less than that study does, and by under 0.6 eV if at all, on a structure from that study. Whatever that state's energy, the charges +1 and −1 cross 0.46 eV above the valence-band top and 2.79 eV below the conduction-band bottom, so the acceptor level is at least that deep. The charge of +1 may not be stable at all, since the state at a charge of 0 may lie lower.", "Counting from the valence-band top, the study from r²SCAN's energies, in the same gap, has (+1/0) at 0.27 eV; (0/−1) at 0.47 eV. That study's energy at a charge of 0 isn't plain r²SCAN's, whose self-interaction tends to spread a carrier. The trapped hole's energy is taken from its orbital, as calculated in the same structure without that carrier.", "At a charge of −1, it has 3 S at 2.63 to 2.68 Å and 1 Li at 3.13 Å, where Sr had 8 S at 3.09 to 3.21 Å (of which 5 S are now 3.40 to 3.88 Å away), and lies 0.8 Å off the site. At a charge of +1, it has 6 S at 2.53 to 3.39 Å, where Sr had 8 S at 3.09 to 3.21 Å (of which 2 S are now 3.67 to 4.37 Å away), and lies 0.9 Å off the site, and one S atom has moved 1.2 Å towards the defect's site, and two S have formed a bond of 2.09 Å.", "With self-interaction taken out, the study in r²SCAN traps a hole 0.47 eV from the valence-band top, at a charge of 0. Methods can differ by half an eV or more on such a carrier, even on one structure.", "These further numbers aren't settled. A state at a charge of 0 isn't counted, since a carrier is bound less than in r²SCAN with its self-interaction taken out. If it is counted, then by HSE06's own states, at +1, 0 and −1, the metastable (0/−1) lies 0.13 eV above the valence-band top. The energy of so spread a hole depends on the cell. At its one k-point, the perfect crystal's highest filled level lies 0.32 eV below the valence-band top, and the hole gains up to 0.13 eV by exchange with itself.", "HSE06 often makes so wide a gap too narrow, by a few tenths of an eV or, in the widest, by over 2 eV, so levels may lie further from one edge or both than is given, and one just inside the true gap may be missed."]}, "run_times": {"this_property": ["Our DFT code, r²SCAN single point (8 atoms, 75 k-points): 6 s on 4 vCPUs (Intel Xeon).", "Our DFT code, HSE06 single point with band energies (8 atoms, 75 k-points, bands at 3 k-points): 24 s on 16 vCPUs (AMD EPYC).", "Our DFT code, r²SCAN single point with band energies (8 atoms, 5×5×5 k-mesh, bands at 4 k-points): 5 s on 4 vCPUs (Intel Xeon).", "Our DFT code, r²SCAN DFPT Γ-point phonons, permittivity and Born charges with their ground state (8 atoms, 5×5×5 k-mesh, further k-points of its own for the field's response): 18 s on 16 vCPUs (AMD EPYC).", "pydefect, finite-size charge corrections, 32 runs: 1 to 3 s each on 4 vCPUs (AMD EPYC), summing to 66 s.", "Its runs, timed or not, include those on the perfect crystal, and the semilocal search for the defect's structures."]}}